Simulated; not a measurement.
{"formula": "C6O3N6", "space_group": "P6_3/m", "property": "spin–orbit splittings at the band edges", "method": {"name": "r²SCAN with spin–orbit coupling", "program": "dft", "known_error": "In our tests on 11 semiconductors with no atom heavier than tellurium, r²SCAN's split-off energies were typically 5% under the measured ones (in Carrier and Wei, arXiv:cond-mat/0403409), while its gaps are usually too narrow, and its spin splittings have had only one test against measurement (Sakano et al., arXiv:1205.3005)."}, "notes": ["The bands, and so the gap, were made self-consistent with spin–orbit coupling, with no atom moved.", "The crystal has an inversion, which with time reversal keeps every level twofold, so no band's spins are split.", "The remaining notes are on the crystal's structure and ground state.", "In a crystal of molecules, the gap in r²SCAN+rVV10 was typically 35 to 45% narrower than by G₀W₀ in our tests."], "values": {"r²SCAN_gap_without_the_coupling_eV": 2.58, "r²SCAN_gap_with_the_coupling_eV": 2.58, "valence_top_at": "A", "conduction_bottom_at": "K", "valence_spin_splitting_meV": 0, "valence_spin_splitting_coefficient_α_eV_Å": 0, "conduction_spin_splitting_meV": 0, "conduction_spin_splitting_coefficient_α_eV_Å": 0}, "structure": {"cell": {"a": 9.053, "c": 5.342}, "sites": [["C", "6h", 0.1486, 0.5279, 0.25], ["C", "6h", 0.2044, 0.7095, 0.25], ["O", "6h", -0.0017, 0.4148, 0.25], ["N", "6h", 0.0835, 0.7497, 0.25], ["N", "6h", 0.2156, 0.1968, 0.25]], "relaxed_in": "r²SCAN+rVV10", "starting_structure": "a measured one from the Crystallography Open Database"}, "ground_state": {"method": "r²SCAN+rVV10", "program": "dft", "energy_above_hull_meV_per_atom": 507, "magnetic_order": "none"}, "notes_on_the_results": {"notes": ["Without the coupling, neither edge is a threefold level that lies clear of the other bands, so no split-off energy is given."]}, "run_times": {"this_property": ["r²SCAN single point (30 atoms, 45 k-points): 22 s on 4 vCPUs (Intel Xeon).", "r²SCAN single point (30 atoms, 112 k-points): 4 s on 16 vCPUs (AMD EPYC).", "r²SCAN single point with band energies, 2 runs (30 atoms, 45 k-points): 6 s (bands at 55 k-points) and 9 s (bands at 46 k-points) on 16 vCPUs (AMD EPYC).", "r²SCAN+SOC single point with band energies (30 atoms, 45 k-points, with a search for the band edges over many further k-points): 29 s on 16 vCPUs (Intel Xeon).", "Together these used 14 vCPU-minutes."]}}